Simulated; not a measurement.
{"formula": "RbMnInCl4", "space_group": "P2_1/m", "property": "refractive index and optical absorption", "method": {"name": "r²SCAN+U+rVV10 by independent particles, moved to HSE06's gap, without excitons, local fields, phonons or spin–orbit coupling", "program": "dft", "known_error": "We have no test on magnets, and in our tests on 54 other crystals with direct gaps over 1.2 eV, it missed the refractive index measured below the gap by 3% on average."}, "notes": ["In a magnet one shift for all transitions is crude, and those within an ion's own shell, which colour many such crystals, are missing.", "Spin–orbit coupling, which is left out, may change the gap and this spectrum.", "The onsets share the error of HSE06's gap. We have no test on such magnets, and in our tests on 44 magnetic insulators of 3d metals HSE06 missed the measured gap by 0.7 eV on average.", "Coordinates of k are in the reciprocal axes of the conventional cell.", "The remaining notes are on the crystal's structure and ground state.", "In our tests on five chlorides and bromides, the gap in r²SCAN with a U was up to 1.5 eV too narrow.", "r²SCAN+U+rVV10 can choose the wrong magnetic order, or give one to a crystal that really has none."], "caution": "The crystal's structure or ground state is in some doubt; see the notes after the results.", "structure": {"cell": {"a": 6.463, "b": 7.086, "c": 9.871, "beta": 114.56}, "sites": [["Rb", "2e", 0.1416, 0.25, 0.4087], ["Mn", "2e", 0.7165, 0.25, 0.7881], ["In", "2e", 0.3719, 0.25, 1.0275], ["Cl", "2e", 0.9325, 0.25, 0.0512], ["Cl", "2e", 0.9648, 0.25, 0.6714], ["Cl", "4f", 0.5219, 0.0159, 0.2961]], "relaxed_in": "r²SCAN+U+rVV10 (U = 1.7 eV on Mn)", "starting_structure": "a calculated one from the Alexandria database"}, "values": {"refractive_index_at_long_wavelengths": 1.85, "electronic_permittivity": 3.43, "refractive_index_at_589_nm": 1.92, "refractive_index_at_589_nm_by_polarisation": {"at 40° from c": 1.89, "along b": 1.92, "at 15° from a": 1.95}, "birefringence_at_long_wavelengths": 0.04, "birefringence_at_589_nm": 0.064, "abbe_number": 16, "onset_of_direct_absorption_at_1_per_μm_eV": 3.46, "onset_above_band_gap_eV": 0.0, "onset_of_direct_absorption_at_10_per_μm_eV": 3.73, "direct_absorption_at_589_nm_per_μm": 0, "efficiency_of_an_ideal_solar_cell_0.5_μm_thick_by_direct_absorption_percent": 1.4}, "ground_state": {"method": "r²SCAN+U+rVV10", "program": "dft", "energy_above_hull_meV_per_atom": 61, "magnetic_order": "antiferromagnetic"}, "notes_on_the_results": {"notes": ["Every transition is moved up by 0.49 eV, which makes the least direct gap 3.46 eV, as in HSE06. That is also its band gap.", "The transition across r²SCAN+U+rVV10's least direct gap, at a point near k = (0.5, 0.13, 0), is weak: its Kane energy 2|p|²/m is 1.00 eV, as a mean over polarisations. The first transition at that point whose mean Kane energy is 1 eV or more lies 0.95 eV higher.", "Some polarisation reaches 1 per μm at 3.46 eV, and at 4.42 eV all of them do, a spread of 0.96 eV. The first polarisation lies along b and the last nearly perpendicular to the ab plane, 90° apart.", "Up to 10 eV, the mean ε₂, smoothed by 0.1 eV, has peaks of 2.3 at 4.4 eV and 3.6 at 6.3 eV.", "The remaining notes are on the crystal's structure and ground state.", "The crystal's relaxation moved far from the starting structure."]}, "run_times": {"this_property": ["HSE06 single point with band energies (14 atoms, 24 k-points, bands at 4 k-points, spin-polarised): 34 s on 16 vCPUs (AMD EPYC).", "PBEsol+U single point (14 atoms, 6 k-points, spin-polarised): 14 s on 4 vCPUs (Intel Xeon).", "HSE06 single point (14 atoms, 24 k-points, spin-polarised): 2.5 min on 16 vCPUs (Intel Xeon).", "r²SCAN+U+rVV10 single point with independent-particle optics (14 atoms, 90 k-points, 148 bands, k·p interpolation between the k-points, spin-polarised): 63 s on 16 vCPUs (AMD EPYC).", "r²SCAN+U+rVV10 single point with independent-particle optics (14 atoms, 90 k-points, 1 k-point for the optics, 41 empty bands, spin-polarised): 49 s on 16 vCPUs (AMD EPYC).", "Together these used 80 vCPU-minutes."]}}